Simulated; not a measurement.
{"formula": "HfIn", "space_group": "P2/m", "property": "Bader charges", "method": {"name": "r²SCAN, with Bader's analysis of the density", "program": "our DFT code", "known_error": "In our tests on over 100 crystals, our DFT code's and VASP's mean charges of an element differed by 0.01 e in the median, and by about 0.3 e at most, in perchlorates, where our DFT code's match a calculation with all the electrons."}, "notes": ["Sites are numbered by element in the order of the structure's list, and are given only where an element's atoms differ by 0.05 e or more.", "A Bader charge is not an oxidation state: in a salt it's usually smaller, and in an alloy it also counts how the atoms share the space.", "Our own script averages the atoms' charges, and gives any maximum of the density on a bond between two like atoms of a non-metal or metalloid to those atoms.", "Electrons between the atoms, as in an electride, count as an atom's unless the density has a maximum there.", "The values leave out spin–orbit coupling."], "structure": {"cell": {"a": 5.386, "b": 3.128, "c": 7.862, "beta": 103.2}, "sites": [["Hf", "1a", 0, 0, 0], ["Hf", "2m", 0.2135, 0, 0.6735], ["In", "1e", 0.5, 0.5, 0], ["In", "2n", 0.278, 0.5, 0.3373]], "relaxed_in": "r²SCAN", "starting_structure": "a calculated one from the Alexandria database"}, "values": {"mean_charges_e": {"Hf": 0.73, "In": -0.73}, "charges_of_unlike_sites_e": {"Hf1": 0.66, "Hf2": 0.77}, "mean_basin_volumes_Å3": {"Hf": 18.8, "In": 24.1}}, "ground_state": {"method": "r²SCAN", "program": "our DFT code", "energy_above_hull_meV_per_atom": 60, "magnetic_order": "none"}, "notes_on_the_results": {"notes": ["The remaining notes are on the crystal's structure and ground state.", "The crystal lies 60 meV per atom above another structure of this formula, one built by analogy with a form of ZrIn, in space group P4/mmm."]}, "run_times": {"this_property": ["Our DFT code, r²SCAN single point with Bader charges (6 atoms, 700 k-points): 45 s on 4 vCPUs (Intel Xeon)."]}}